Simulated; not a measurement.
{"formula": "NbWMo2", "space_group": "P4/mmm", "property": "Bader charges", "method": {"name": "r²SCAN, with Bader's analysis of the density", "program": "our DFT code", "known_error": "In our tests on over 100 crystals, our DFT code's and VASP's mean charges of an element differed by 0.01 e in the median, and by about 0.3 e at most, in perchlorates, where our DFT code's match a calculation with all the electrons."}, "notes": ["A Bader charge is not an oxidation state: in a salt it's usually smaller, and in an alloy it also counts how the atoms share the space.", "Our own script averages the atoms' charges, and gives any maximum of the density on a bond between two like atoms of a non-metal or metalloid to those atoms.", "Electrons between the atoms, as in an electride, count as an atom's unless the density has a maximum there.", "The values leave out spin–orbit coupling."], "values": {"mean_charges_e": {"Nb": 0.72, "W": -0.27, "Mo": -0.23}, "mean_basin_volumes_Å3": {"Nb": 14.1, "W": 17.7, "Mo": 16.5}}, "structure": {"cell": {"a": 4.509, "c": 3.186}, "sites": [["Nb", "1a", 0, 0, 0], ["W", "1c", 0.5, 0.5, 0], ["Mo", "2e", 0, 0.5, 0.5]], "relaxed_in": "r²SCAN", "starting_structure": "a calculated one from the Open Quantum Materials Database"}, "ground_state": {"method": "r²SCAN", "program": "our DFT code", "energy_above_hull_meV_per_atom": 9, "magnetic_order": "none"}, "notes_on_the_results": {"notes": ["The remaining notes are on the crystal's structure and ground state.", "The crystal lies 9 meV per atom above another structure of this formula, one from OQMD in space group Fm-3m."]}, "run_times": {"this_property": ["Our DFT code, r²SCAN single point with Bader charges (4 atoms, 3,328 k-points): 31 s on 4 vCPUs (Intel Xeon)."]}}